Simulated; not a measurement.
{"formula": "Y6NS5", "space_group": "C2/m", "property": "relaxed structure and formation energy", "method": {"name": "r²SCAN", "program": "dft", "known_error": "On compounds other than oxides and halides in our tests, it missed measured formation enthalpies by 0.06 eV per atom and volumes by 1.6% on average. Its competing phases and elements may have used any of our builds. Put on one zero, their energies agreed within 0.13 meV per atom in nine of ten, but about one magnetic run in fifty ended in another state."}, "notes": ["A learned potential took the relaxation's first steps, and DFT finished it. No distortion of lower symmetry was looked for, except any that an order of spins or orbitals brings, so the crystal may be unstable against one.", "The hull is built from a list of measured and predicted phases of these elements, in the same method. Most of those were relaxed by a learned potential and then loosely by DFT, which in a few left the potential's cell as it was.", "In our tests the cohesive energies of 22 transition metals missed by 0.4 eV per atom on average, and a compound carries its elements' errors in proportion.", "The states at the Fermi level are averaged over about 0.1 eV.", "A label such as Y1 counts that element's sites, in the structure's order.", "The formation energy is relative to hcp Y (ferromagnetic in r²SCAN, unlike the real metal; the moments lower that metal by about 40 meV per Y atom), N₂ molecules and orthorhombic S₈.", "Our list of phases has no other structure of this formula, so none was compared."], "structure": {"cell": {"a": 6.651, "b": 11.506, "c": 6.678, "beta": 109.37}, "sites": [["Y", "4i", 0.2315, 0, 0.7714], ["Y", "8j", 0.2287, 0.1536, 0.2256], ["N", "2a", 0, 0, 0], ["S", "2d", 0, 0.5, 0.5], ["S", "4g", 0, 0.3337, 0], ["S", "4h", 0, 0.1717, 0.5]], "relaxed_in": "r²SCAN", "before_relaxation": {"source": "a calculated one from the Alexandria database", "space_group": "C2/m", "cell": {"a": 6.659, "b": 11.566, "c": 6.7, "beta": 109.37}, "sites": [["Y", "4i", 0.2314, 0, 0.7703], ["Y", "8j", 0.2284, 0.1528, 0.226], ["N", "2a", 0, 0, 0], ["S", "2d", 0, 0.5, 0.5], ["S", "4g", 0, 0.3334, 0], ["S", "4h", 0, 0.1721, 0.5]]}}, "values": {"formation_energy_eV_per_atom": -2.183, "energy_above_hull_meV_per_atom": 30, "cohesive_energy_eV_per_atom": 5.87, "band_gap_eV": 0.0, "states_at_fermi_level_per_eV_per_atom": 0.35, "unenhanced_sommerfeld_coefficient_mJ_per_K2_per_mol_of_atoms": 0.83, "density_g_per_cm3": 4.88, "volume_Å3_per_atom": 20.09, "magnetic_order": "none", "dimensions_of_bonding": 3, "is_polar": false, "nearest_neighbours_Å": {"Y–N": 2.49, "Y–S": 2.71}, "neighbours": {"Y1": "1 N at 2.50 Å, 5 S (2 at 2.72, 2 at 2.78 and 1 at 2.94 Å) and 4 Y (2 at 3.52 and 2 at 3.54 Å) [YNS₅ octahedron, angles 85 to 95°]", "Y2": "1 N at 2.49 Å, 5 S (2 at 2.71, 2 at 2.75 and 1 at 2.91 Å) and 4 Y (1 at 3.50, 1 at 3.52 and 2 at 3.54 Å) [YNS₅ octahedron, angles 84 to 95°]", "N": "6 Y (4 at 2.49 and 2 at 2.50 Å)", "S1": "6 Y (4 at 2.75 and 2 at 2.94 Å)", "S2": "6 Y (4 at 2.71 and 2 at 2.72 Å)", "S3": "6 Y (2 at 2.75, 2 at 2.78 and 2 at 2.91 Å)"}, "lowest_mixture_of_other_formulas": [{"formula": "YS", "space_group": "Fm-3m", "share_of_atoms": 0.75, "formation_energy_eV_per_atom": -2.264, "structure_is_from": "the Materials Project"}, {"formula": "Y3N2S", "space_group": "P-3m1", "share_of_atoms": 0.25, "formation_energy_eV_per_atom": -2.062, "structure_is_from": "OQMD"}], "energy_above_that_mixture_meV_per_atom": 30}, "notes_on_the_results": {"notes": ["Through its 1 N and 5 S, each Y shares edges with 12 Y, and corners with 6 Y (Y–N/S–Y 171 to 180°).", "No lower state came from starting with parallel spins."]}, "run_times": {"relaxation_and_ground_state": ["The learned potential PET-MAD, first guess at the structure, which DFT may not use (12 atoms): 11 s on 4 vCPUs (AMD EPYC).", "r²SCAN single point, 2 runs (12 atoms): 14 s (36 k-points, spin-polarised) and 14 s (135 k-points, light settings) on 4 vCPUs (AMD EPYC).", "r²SCAN single point, 3 runs (12 atoms): from 8 s (135 k-points, spin-polarised, light settings) to 12 s (448 k-points) on 16 vCPUs (AMD EPYC), summing to 28 s.", "r²SCAN relaxation, 2 runs (12 atoms): 11 s (180 k-points, 5 steps) and 23 s (448 k-points, 4 steps) on 16 vCPUs (AMD EPYC).", "r²SCAN single point with band energies (12 atoms, 192 k-points, bands at 269 k-points): 13 s on 16 vCPUs (AMD EPYC).", "Together these used 23 vCPU-minutes."]}}